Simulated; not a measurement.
{"step": "CH3CCHC(CH2)O* → CH3CCHC(CH)O* + H*", "face": "Mo(321)", "about": "Part of a network of reactions for the thermal atomic layer deposition of Mo on itself. The slab was cut from the crystal at rev-vdW-DF2's lattice (a = 3.149 Å), and is 8.2 Å thick, with its lowest 45% of atoms held. It has narrow (110) terraces, between close-packed steps. In rev-vdW-DF2's tests of this slab with Cl, CO and an adatom, a finer k-mesh than the energies' moved an energy of adsorption by up to 0.02 eV (0.9%), a wider cell (where the site was the same) by 0.010 eV (0.5%), and more held layers by 0.007 eV (0.4%), where the percentages are of those energies' mean size.", "method": "Plane-wave PAW DFT in our DFT code. rev-vdW-DF2 made the structures and vibrations, from starts that learned potentials proposed, and r²SCAN+rVV10, optB88-vdW and RPBE are single points on those structures. optB88-vdW is close kin to rev-vdW-DF2, so their agreement shows little, and RPBE has no dispersion, so it binds large fragments too weakly. A star marks what is adsorbed. Each fragment is alone in its cell on a clean face, where a film that grows is crowded and rough. Energies are electronic, with no zero-point energy unless they say so. The slab is Mo66, with its lowest 30 atoms held, in a cell of 1.11 nm² by 25 Å, with a dipole correction. Its k-mesh is 2×2 shifted for structures and 3×3 for energies, which are extrapolated from a Gaussian smearing of 0.2 eV. Each energy had a search for lower electronic states. rev-vdW-DF2's also tested for a magnet, and the other methods have spin only where it found one. Wavenumbers are with the slab held still, so by the reduced mass the stretch of a bond to one of its atoms is too low, by up to about half where that atom is much the lighter. Reactants and products are each at their lowest found, and apart, from runs that aren't among those timed here. Atoms count as bonded within 1.22 times the sum of their covalent radii plus 0.1 Å, and hollows of different stacking aren't told apart.", "search": "The learned potential PET-MAD began 18 scans and 40 guesses with the bonds half made, and refined the lowest, which it also tried at 24 other places. Another learned potential climbed from 32 copies of the lowest tops. DFT tried 3 of the lowest paths, and a lower one may exist. Moves between sites and conformers are taken to be faster than the step. One calculator jumped between all these structures, which is the likely cause of any warning on its trajectory's energy.", "known_errors": ["Against 15 barriers of small molecules on Ru, Rh, Ir and NiAl, derived from measurements (three are those of functionals that match molecular beams, one of them RPBE), the mean absolute error was 0.41 eV (46% of the mean size) in rev-vdW-DF2, 0.50 (55%) in r²SCAN+rVV10, 0.35 (39%) in optB88-vdW and 0.16 (18%) in RPBE. On average rev-vdW-DF2 put the 7 from the gas 0.56 eV (77%) too low, the 5 splittings on the surface 0.29 eV (31%) too low and the 3 recombinations 0.28 eV (22%) too high. In rev-vdW-DF2, 29 differences between them of over 0.2 eV (0.87 on average) were 58% off, and 86% had the right sign. So rev-vdW-DF2 missed our pass mark (0.2 eV and 25%, with differences under 50% off and 85% right in sign). RPBE met it. Trends between faces are barely tested. No measured case had a halogen, a precursor or a large ligand, or was on Mo or a silicide.", "A random 162 steps were searched again on PET-MAD alone, about three times as hard and from another seed. In rev-vdW-DF2 its top was over 0.1 eV lower (about 14% of a typical barrier) in 24, and that much higher in 11. Only 10 of the lower ones were converged saddles that lead to the products, and those were at most 0.5 eV lower.", "As a test of the program alone, VASP made r²SCAN+rVV10 single points on the same structures for 1099 steps of smaller fragments without spin. Its barriers differed from our DFT code's by a mean 0.004 eV (0.6% of their mean size), and by at most 0.03."], "outcome": "The top is a saddle that was converged on DFT's forces, with a negative curvature along its mode. DFT relaxations from its two sides gave the structures before and after it. Those could stop at 0.05 eV/Å, so either may be a shelf and no true minimum.", "top_above_the_reactants_eV": {"rev-vdW-DF2": 0.74, "r²SCAN+rVV10": 0.82, "optB88-vdW": 0.88, "RPBE": 1.11, "range": "0.37 eV, 42% of their mean size (0.14 eV without RPBE)"}, "reaction_energy_eV": {"rev-vdW-DF2": -0.41, "r²SCAN+rVV10": -0.44, "optB88-vdW": -0.31, "RPBE": -0.09, "range": "0.35 eV, 112% of their mean size (0.13 eV without RPBE)", "signs": "agree"}, "rates": {"about": "By transition-state theory, at kT/h over the highest in free energy of the top and the two sides, with no tunnelling, diffusion or count of equivalent paths. Where two fragments meet, a constant is per site, and is to be multiplied by both coverages. The adsorbate's atoms vibrate harmonically on a rigid slab, with imaginary modes and those under 50 cm⁻¹ raised to that, which understates the entropy of what is loosely bound.", "°C": [200, 300, 400], "forward": {"rev-vdW-DF2_zero_point_change_to_the_top_eV": -0.18, "rev-vdW-DF2_prefactor_over_the_top_at_300_°C_per_s": "4.1e+12", "log10_rate_constant_per_s": {"rev-vdW-DF2": [6.6, 7.7, 8.5], "r²SCAN+rVV10": [5.7, 7.0, 7.9], "optB88-vdW": [5.1, 6.5, 7.5], "RPBE": [2.6, 4.4, 5.7], "range": [4.0, 3.3, 2.8], "range_without_RPBE": [1.5, 1.2, 1.0]}}, "backward": {"rev-vdW-DF2_zero_point_change_to_the_top_eV": -0.02, "rev-vdW-DF2_prefactor_over_the_top_at_300_°C_per_s": "7.2e+12", "log10_rate_constant_per_s": {"rev-vdW-DF2": [0.8, 3.0, 4.5], "r²SCAN+rVV10": [-0.4, 1.9, 3.6], "optB88-vdW": [0.4, 2.6, 4.2], "RPBE": [0.2, 2.4, 4.0], "range": [1.2, 1.1, 0.9], "range_without_RPBE": [1.2, 1.1, 0.9]}}}, "in_rev-vdW-DF2": {"apart": {"CH3CCHC(CH2)O*": "C to 2 Mo (×3); O to 2 Mo; C to 3 Mo; C to 1 Mo", "CH3CCHC(CH)O*": "C to 3 Mo (×2); H to 1 Mo (×2); C to 2 Mo; O to 2 Mo; C to 1 Mo (×2)", "H*": "H to 2 Mo"}, "along_the_path": {"before": {"eV_against_the_top_on_the_structures_mesh": -0.34, "parting_C1–H2_Å": 1.14, "bonded": "C to 3 Mo (×2); H to 1 Mo (×2); C to 2 Mo; O to 2 Mo; C to 1 Mo (×2)"}, "top": {"eV_against_the_top_on_the_structures_mesh": 0.0, "parting_C1–H2_Å": 1.58, "bonded": "C to 3 Mo (×2); H to 1 Mo (×3); C to 2 Mo; O to 2 Mo; C to 1 Mo (×2)"}, "after": {"eV_against_the_top_on_the_structures_mesh": -1.06, "parting_C1–H2_Å": 2.92, "bonded": "C to 3 Mo (×2); H to 3 Mo; H to 1 Mo (×2); C to 2 Mo; O to 2 Mo; C to 1 Mo (×2)"}}, "at_the_top": {"bonds_to_the_slab_Å": {"C1–Mo(s)": [2.17, 2.26, 2.34], "H2–Mo(s)": [1.78], "H3–Mo(s)": [2.12], "C4–Mo(s)": [2.27, 2.48], "O5–Mo(s)": [2.18, 2.19], "C6–Mo(s)": [2.37], "C8–Mo(s)": [2.24, 2.33, 2.38], "C9–Mo(s)": [2.51], "H11–Mo(s)": [2.08]}, "own_bonds_Å": {"C1–C4": 1.46, "C4–O5": 1.39, "C4–C6": 1.47, "C6–C8": 1.48, "C8–C9": 1.53}, "bader_charge_e": -2.14, "bader_charges_e": {"C1": -0.54, "C4": 0.34, "O5": -1.08, "C6": -0.19, "C8": -0.56, "C9": -0.04}, "work_function_eV": {"clean": 4.45, "with_it": 4.14}, "d_band_centre_of_the_bonded_atoms_when_clean_eV": -0.2, "largest_move_of_a_slab_atom_Å": 0.23, "wavenumbers_cm-1": "1019i 145 197 241 264 284 298 302 330 387 417 462 480 555 577 599 736 759 855 900 943 1023 1064 1098 1137 1231 1266 1306 1359 1488 1637 2499 2558 2905 2950 2973", "structure_Å": "C1 0.00 0.00 0.55; H2 0.18 1.43 1.18; H3 0.85 -0.54 1.08; C4 -1.30 -0.46 1.02; O5 -1.56 -1.73 1.51; C6 -2.36 0.54 1.24; H7 -2.83 0.49 2.23; C8 -2.13 1.88 0.66; C9 -2.58 2.94 1.68; H10 -3.59 2.73 2.05; H11 -2.64 4.02 1.32; H12 -1.86 2.99 2.52; Mo(s) -1.06 -0.62 -1.44; Mo(s) 1.86 -0.11 -0.74; Mo(s) -0.13 1.88 -0.52; Mo(s) -3.14 -1.35 0.05; Mo(s) -1.08 -3.27 0.04; Mo(s) -3.10 1.28 -1.43; Mo(s) -2.14 3.68 -0.67"}}, "run_times": ["a search for a fragment's poses with the learned potential PET-MAD (78 atoms): 319 s on 16 vCPUs (AMD EPYC).", "a search for a step's saddles with the learned potential PET-MAD (78 atoms): 798 s on 16 vCPUs (AMD EPYC).", "rev-vdW-DF2 search for a saddle and its ends in our DFT code, with the learned potential PET-MAD choosing the steps, 2 runs (78 atoms): 379 to 1,279 s each on 16 vCPUs (AMD EPYC, Intel Xeon).", "rev-vdW-DF2 relaxation of a slab in our DFT code (66 atoms): 29 s on 16 vCPUs (AMD EPYC).", "rev-vdW-DF2 single point on a slab in our DFT code, with a search for lower electronic states, 3 runs (66 to 78 atoms): 16 to 690 s each on 16 vCPUs (AMD EPYC, Intel Xeon).", "r²SCAN+rVV10 single point on a slab in our DFT code, with a search for lower electronic states, 2 runs (66 to 78 atoms): 117 to 153 s each on 16 vCPUs (AMD EPYC).", "optB88-vdW single point on a slab in our DFT code, with a search for lower electronic states, 2 runs (66 to 78 atoms): 36 to 99 s each on 16 vCPUs (AMD EPYC).", "RPBE single point on a slab in our DFT code, with a search for lower electronic states, 2 runs (66 to 78 atoms): 34 to 147 s each on 16 vCPUs (AMD EPYC, Intel Xeon).", "searches for saddles and their ends with a learned potential, and not DFT (78 atoms): 19 s on one shared H100.", "rev-vdW-DF2 force constants of an adsorbate by finite differences in our DFT code, 2 runs (78 atoms): 520 to 834 s each on 16 vCPUs (AMD EPYC, Intel Xeon)."]}